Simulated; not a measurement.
{"formula": "RhPtZn4Ge2", "space_group": "P-6m2", "property": "electric field gradients and quadrupole couplings", "method": {"name": "r²SCAN", "program": "dft", "known_error": "These runs use's own PAW data, which differ from the ground state's."}, "notes": ["The gradients are for atoms at rest. Vzz is the tensor's principal value of largest size. A coupling is the size of eQVzz/h, for the isotope's tabulated quadrupole moment Q (Stone, IAEA, INDC(NDS)-0833, 2021). A site's number counts its element's sites in the structure's order.", "Spin–orbit coupling is left out, which can move the gradients at and beside Pt. In our tests it moved some heavy elements' by next to nothing, and Bi's in Bi₂Se₃ by over half.", "We haven't compared a gradient at Pt with measurement, so the known error doesn't cover it."], "structure": {"cell": {"a": 4.208, "c": 8.087}, "sites": [["Rh", "1a", 0, 0, 0], ["Pt", "1d", "1/3", "2/3", 0.5], ["Zn", "2g", 0, 0, 0.3194], ["Zn", "2h", "1/3", "2/3", 0.1703], ["Ge", "1e", "2/3", "1/3", 0], ["Ge", "1f", "2/3", "1/3", 0.5]], "relaxed_in": "r²SCAN", "starting_structure": "a calculated one from the Open Quantum Materials Database"}, "values": {"sites": {"Rh": {"Vzz_1e21_V_per_m2": 1.0, "asymmetry": 0.0}, "Pt": {"Vzz_1e21_V_per_m2": 5.63, "asymmetry": 0.0, "Vzz_axis": "along c (towards a neighbouring Zn)"}, "Zn1": {"Vzz_1e21_V_per_m2": -3.51, "asymmetry": 0.0, "isotope": "67Zn", "quadrupole_coupling_size_MHz": 10.3, "highest_NQR_line_MHz": 3.1}, "Zn2": {"Vzz_1e21_V_per_m2": -1.15, "asymmetry": 0.0, "isotope": "67Zn", "quadrupole_coupling_size_MHz": 3.39, "highest_NQR_line_MHz": 1.02}, "Ge1": {"Vzz_1e21_V_per_m2": 20.8, "asymmetry": 0.0, "isotope": "73Ge", "quadrupole_coupling_size_MHz": 98.6, "highest_NQR_line_MHz": 16.4}, "Ge2": {"Vzz_1e21_V_per_m2": 18.8, "asymmetry": 0.0, "isotope": "73Ge", "quadrupole_coupling_size_MHz": 89.3, "highest_NQR_line_MHz": 14.9}}}, "ground_state": {"method": "r²SCAN", "program": "dft", "energy_above_hull_meV_per_atom": 71, "magnetic_order": "none"}, "notes_on_the_results": {"notes": ["By Löwdin's projections in the DFT code, Pt's d orbitals hold 9.14 electrons, and dxy + dx²−y² − (dxz + dyz)/2 − dz² is −0.05, with z along the axis of Vzz. These counts move charge from anions to cations, so they compare only between sites with like neighbours, and to about 0.03 electron. A positive imbalance makes Vzz more positive, but uneven p orbitals, which aren't counted, often outweigh it.", "The gradient at Pt is what is left of large parts that cancel.", "At Rh, Zn1, Zn2, Ge1 and Ge2, a coarser mesh of k-points may change the gradient by up to a quarter, or by 0.04 × 10²¹ V/m² where it is small."]}, "run_times": {"this_property": ["r²SCAN single point with electric field gradients (8 atoms, 3,630 k-points): 98 s on 4 vCPUs (Intel Xeon).", "r²SCAN single point with electric field gradients on a coarser k-mesh as a check (8 atoms, 1,800 k-points): 50 s on 4 vCPUs (Intel Xeon).", "r²SCAN single point (8 atoms, 864 k-points): 36 s on 4 vCPUs (AMD EPYC).", "Together these used 12 vCPU-minutes."]}}